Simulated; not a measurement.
{"formula": "Eu3In2P4", "space_group": "Pnnm", "property": "relaxed structure and ground state", "method": {"name": "revPBE", "program": "dft", "in_general": "The crystal is relaxed with density functional theory in a plane-wave PAW code, using revPBE, a GGA functional, with spin. DFT starts from a learned potential's guess (PET-MAD or PET-OMat) where that lies near the starting structure, and from the starting structure too where the guess goes far. A few collinear magnetic orders are tried wherever a moment survives, and the relaxation keeps the starting symmetry unless such an order lowers it. All this is at 0 K, for perfectly ordered crystals, without zero-point energy, spin–orbit coupling, a Hubbard U or long-range dispersion forces."}, "notes": ["Eu's 4f electrons are in the valence. Functionals often place such levels poorly, and we haven't tested revPBE on them."], "structure": {"cell": {"a": 6.721, "b": 16.111, "c": 4.334}, "sites": [["Eu", "2a", 0, 0, 0], ["Eu", "4g", 0.2984, 0.198, 0], ["In", "4g", 0.1395, 0.4123, 0], ["P", "4g", 0.2337, 0.8305, 0], ["P", "4g", 0.2486, 0.5704, 0]], "relaxed_in": "revPBE", "starting_structure": "a measured one from the Crystallography Open Database", "before_relaxation": {"space_group": "Pnnm", "cell": {"a": 6.699, "b": 16.097, "c": 4.271}, "sites": [["Eu", "2a", 0, 0, 0], ["Eu", "4g", 0.2901, 0.1985, 0], ["In", "4g", 0.1376, 0.4138, 0], ["P", "4g", 0.2395, 0.8324, 0], ["P", "4g", 0.2425, 0.5687, 0]]}}, "values": {"volume_Å3_per_atom": 26.07, "density_g_per_cm3": 5.73, "formation_energy_eV_per_atom": -0.856, "band_gap_eV": 0.0, "magnetic_order": "ferromagnetic", "net_spin_moment_μB_per_formula_unit": 20.92, "largest_atomic_spin_moment_μB": 6.77}, "measured": ["Measured at 90 K: a = 6.699 Å, b = 16.097 Å and c = 4.271 Å (Jiang et al., Inorganic Chemistry, 2005; COD 4309280). The relaxed volume is 1.9% larger. In the measured cell, the relaxed fractional coordinates put every atom within 0.06 Å of its measured place."], "notes_on_the_results": {"notes": ["Relaxed Eu₃In₂P₄: space group Pnnm, 18 atoms in the primitive cell, 26.07 Å³ per atom, 5.73 g/cm³", "Neighbours: Eu1 has 6 P (4 at 2.97 and 2 at 3.15 Å), 4 In at 3.54 Å and 2 Eu at 3.77 Å [EuP₆ octahedron, angles 86 to 94°]. Eu2 has 6 P (5 at 3.00 to 3.18 and 1 at 3.61 Å), 3 In (1 at 3.61 and 2 at 3.62 Å) and 1 Eu at 3.77 Å [EuP₆ octahedron, uneven bonds, angles 79 to 100°]. In has 4 P (1 at 2.62, 1 at 2.65 and 2 at 2.68 Å), 1 In at 3.39 Å and 5 Eu (2 at 3.54, 1 at 3.61 and 2 at 3.62 Å) [InP₄ tetrahedron, angles 100 to 113°]. P1 has 2 In at 2.68 Å (108° apart) and 5 Eu (4 at 3.05 to 3.18 and 1 at 3.61 Å). P2 has 2 In at 2.62 and 2.65 Å (80° apart) and 4 Eu (2 at 2.97 and 2 at 3.00 Å).", "Formation energy: −0.856 eV per atom, from bcc Eu (space group Im-3m, antiferromagnetic in revPBE), tetragonal In (space group I4/mmm) and black P (space group Cmce; measured enthalpies usually start from red P or else from white P, which lies higher).", "Magnetism: ferromagnetic, with a net moment of 20.92 μB per formula unit (μ₀M = 1.039 T). The moments within atomic spheres, whose radii are about 0.4 of each atom's shortest bond and so grow with it, are Eu1 6.70, Eu2 6.77, P1 −0.03, P2 −0.05 μB.", "This is the lowest state found from ten collinear starts. On the structure relaxed from parallel spins, rougher runs with fewer k-points give the states these energies in meV per Eu, by the share of pairs that are opposed: parallel, 0; none of Eu1–Eu2 at 3.77 Å, none of Eu1–Eu1 at 4.33 Å, 1/3 of Eu2–Eu2 at 4.34 Å and all of Eu1–Eu2 at 5.69 Å, +6.1; none of Eu1–Eu2 at 3.77 Å, none of Eu1–Eu1 at 4.33 Å, 2/3 of Eu2–Eu2 at 4.34 Å and none of Eu1–Eu2 at 5.69 Å, +10.4; all of Eu1–Eu2 at 3.77 Å, none of Eu1–Eu1 at 4.33 Å, none of Eu2–Eu2 at 4.34 Å and all of Eu1–Eu2 at 5.69 Å, +16.3. With the full k-points, and relaxed only where that promised a gain, the best other state lies 5.9 meV per Eu higher. The list leaves out further states, from +16.2 up.", "Band gap (revPBE): none, as the valence and conduction bands overlap, by at least 0.34 eV. The density of states at the Fermi level, averaged over about 0.1 eV, is 0.23 per eV per atom. Its spin polarisation is 64%, in favour of the majority spin. It isn't a half-metal: the minority spin has a gap of 0.85 eV, but the Fermi level lies 0.27 eV above it."]}, "run_times": {"this_calculation": ["revPBE single point, 4 runs (18 atoms, spin-polarised): from 23 s (80 k-points, light settings) to 32 s (24 k-points) on 4 vCPUs, summing to 1.7 min.", "revPBE single point, 12 runs (spin-polarised): from 16 s (18 atoms, 80 k-points, light settings) to 88 s (18 atoms, 192 k-points) on 16 vCPUs, summing to 7.0 min.", "revPBE relaxation (18 atoms, 84 k-points, spin-polarised, 6 steps): 25 s on 16 vCPUs (AMD EPYC).", "revPBE single point with band energies, 3 runs (18 atoms, 192 k-points, spin-polarised): from 34 s (bands at 7 k-points) to 63 s (bands at 126 k-points) on 16 vCPUs (Intel Xeon), summing to 2.2 min.", "Together these used 2.7 vCPU-hours."]}}